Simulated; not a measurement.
{"formula": "Pd5TeSe12", "space_group": "C2/m", "property": "relaxed structure and formation energy", "method": {"name": "r²SCAN+rVV10", "program": "dft", "known_error": "On layered crystals in our tests, it missed measured formation enthalpies by 0.08 eV per atom and volumes by 1.9% on average. Its competing phases and elements may have used any of our builds. Put on one zero, their energies agreed within 0.13 meV per atom in nine of ten, but about one magnetic run in fifty ended in another state."}, "notes": ["A learned potential took the relaxation's first steps, and DFT finished it. No distortion of lower symmetry was looked for, except any that an order of spins or orbitals brings, so the crystal may be unstable against one.", "The values with spin–orbit coupling rest on a further run, with no atom moved. All the others leave it out.", "The hull is built from a list of measured and predicted phases of these elements, in the same method. Most of those were relaxed by a learned potential and then loosely by DFT, which in a few left the potential's cell as it was.", "In our tests the cohesive energies of 22 transition metals missed by 0.4 eV per atom on average, and a compound carries its elements' errors in proportion.", "A label such as Pd1 counts that element's sites, in the structure's order.", "The formation energy is relative to fcc Pd (ferromagnetic in r²SCAN+rVV10, unlike the real metal; the moments lower that metal by about 10 meV per Pd atom), trigonal Te and trigonal Se.", "Our list of phases has no other structure of this formula, so none was compared."], "caution": "Some of these results are doubtful; see the notes after them.", "structure": {"cell": {"a": 6.455, "b": 11.182, "c": 11.016, "beta": 101.13}, "sites": [["Pd", "2a", 0, 0, 0], ["Pd", "4g", 0, 0.3334, 0], ["Pd", "4h", 0, 0.1667, 0.5], ["Te", "2d", 0, 0.5, 0.5], ["Se", "4i", 0.1837, 0, 0.636], ["Se", "4i", 0.3741, 0, 0.1216], ["Se", "8j", 0.1276, 0.1663, 0.8801], ["Se", "8j", 0.2256, 0.3194, 0.6361]], "relaxed_in": "r²SCAN+rVV10", "before_relaxation": {"source": "a calculated one from the Alexandria database", "space_group": "C2/m", "cell": {"a": 6.564, "b": 11.383, "c": 11.069, "beta": 100.98}, "sites": [["Pd", "2a", 0, 0, 0], ["Pd", "4g", 0, 0.3331, 0], ["Pd", "4h", 0, 0.1669, 0.5], ["Te", "2d", 0, 0.5, 0.5], ["Se", "4i", 0.1813, 0, 0.6349], ["Se", "4i", 0.3727, 0, 0.1194], ["Se", "8j", 0.1289, 0.1662, 0.8812], ["Se", "8j", 0.2248, 0.3194, 0.6352]]}}, "values": {"formation_energy_eV_per_atom": -0.241, "energy_above_hull_meV_per_atom": 31, "cohesive_energy_eV_per_atom": 3.42, "band_gap_eV": 0.0, "states_at_fermi_level_per_eV_per_atom": 0.16, "unenhanced_sommerfeld_coefficient_mJ_per_K2_per_mol_of_atoms": 0.37, "density_g_per_cm3": 6.84, "volume_Å3_per_atom": 21.67, "magnetic_order": "none", "formation_energy_with_spin_orbit_eV_per_atom": -0.238, "band_gap_with_spin_orbit_eV": 0.0, "states_at_fermi_level_with_spin_orbit_per_eV_per_atom": 0.17, "dimensions_of_bonding": 2, "is_polar": false, "nearest_neighbours_Å": {"Pd–Se": 2.51, "Te–Se": 2.76}, "neighbours": {"Pd1, Pd2 and Pd3": "6 Se at 2.51 to 2.54 Å [PdSe₆ octahedron, angles 84 to 96°]", "Te": "6 Se at 2.76 Å [TeSe₆ octahedron, angles 86 to 94°]", "Se1 and Se4": "2 Pd at 2.54 Å and 1 Te at 2.76 Å", "Se2 and Se3": "3 Pd at 2.51 to 2.53 Å"}, "shortest_distances_of_other_pairs_Å": {"Pd–Pd": 3.73}, "lowest_mixture_of_other_formulas": [{"formula": "PdSe2", "space_group": "P-3m1", "share_of_atoms": 0.667, "formation_energy_eV_per_atom": -0.323, "structure_is_by_analogy": true}, {"formula": "PdTeSe", "space_group": "P3m1", "share_of_atoms": 0.167, "formation_energy_eV_per_atom": -0.34, "structure_is_from": "the Materials Project"}, {"formula": "Se", "share_of_atoms": 0.167}], "energy_above_that_mixture_meV_per_atom": 31}, "notes_on_the_results": {"notes": ["The states at the Fermi level are averaged over about 0.1 eV. Its bands overlap so little that this average may be what gives it most of them, so they and the Sommerfeld coefficient are only rough.", "Through their 6 Se, Pd1 and Pd2 each share edges with 6 Pd. Through its 6 Se, Pd3 shares edges with 3 Pd and 3 Te. Through its 6 Se, Te shares edges with 6 Pd.", "The strongest bonds, judged by their lengths, form layers, and the shortest contact between those is Se–Se at 3.35 Å.", "The PdSe₂ in the mixture lies 9 meV per atom below a measured form, which is in space group Pbca (COD 1539273).", "No lower state came from starting with parallel or opposed spins.", "It has no gap, as the valence and conduction bands overlap, by at least 0.16 eV.", "With spin–orbit coupling it has no gap, as the valence and conduction bands overlap by at least 0.13 eV. Without it there is none, as they overlap by at least 0.16 eV. The two overlaps come from different k-points, so a change in them needn't all be the coupling's.", "Its bands, in r²SCAN+rVV10, touch or overlap only slightly, and that functional can close a real gap."]}, "run_times": {"relaxation_and_ground_state": ["The learned potential PET-MAD, first guess at the structure, which DFT may not use (18 atoms): 14 s on 4 vCPUs (Intel Xeon).", "r²SCAN+rVV10 single point, 11 runs: from 12 s (18 atoms, 96 k-points, light settings) to 2.1 min (36 atoms, 54 k-points, spin-polarised, light settings) on 16 vCPUs (Intel Xeon), summing to 9.5 min.", "r²SCAN+rVV10 relaxation, 2 runs (18 atoms): 44 s (108 k-points, 7 steps) and 68 s (320 k-points, 3 steps) on 16 vCPUs (Intel Xeon).", "r²SCAN+rVV10 single point with band energies, 3 runs (18 atoms, 120 k-points): from 38 s (bands at 15 k-points) to 73 s (bands at 180 k-points) on 16 vCPUs (Intel Xeon), summing to 2.8 min.", "r²SCAN+rVV10 single point with density of states (18 atoms, 75 k-points, 600-point k-mesh for the density of states): 28 s on 16 vCPUs (Intel Xeon).", "r²SCAN+rVV10+SOC single point with density of states (18 atoms, 75 k-points, 600-point k-mesh for the density of states): 2.8 min on 16 vCPUs (Intel Xeon).", "r²SCAN+rVV10+SOC single point with band energies (18 atoms, 75 k-points, bands at 13 k-points): 60 s on 16 vCPUs (Intel Xeon).", "Together these used 4.9 vCPU-hours."]}}